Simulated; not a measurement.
{"title": "On InF₃(01-12), Zn(CH₃)₂ hands one CH₃ to one In atom, and leaves with one of the surface's halogen atoms", "sort": "barrier of a ligand exchange", "process": "A model of a step in thermal atomic layer etching. Materials and reagents are varied systematically, so this pair needn't be a known or workable etch.", "equation": "F* + Zn(CH₃)₂ → CH₃* + ZnF(CH₃)", "notation": "A star marks what is bound to the surface. Each gas is the one written molecule, though some would condense or form dimers, as those of Al and Ga do strongly.", "surface": "InF₃(01-12). The reacting atom is one of the top In atoms, chosen for its low coordination. It starts with 6 F as neighbours, of which no F is terminal. Only paths that hand the ligand to that atom were searched.", "series": [{"series": "On fluorides and fluorinated surfaces, Zn(CH₃)₂ hands one CH₃ to a metal atom, and leaves with one of the surface's halogen atoms", "what_changes": "the surface", "here": "InF₃(01-12)"}, {"series": "On InF₃(01-12), a reagent hands one CH₃ to one In atom, and leaves with one of the surface's halogen atoms", "what_changes": "the reagent", "here": "Zn(CH₃)₂"}, {"series": "On InF₃(01-12), ZnL₂ hands one L to one In atom, and leaves with one of the surface's halogen atoms", "what_changes": "the ligand L", "here": "CH₃"}], "method": {"slab": "The slab was cut from the crystal, at r²SCAN+rVV10's lattice, as a stoichiometric and nonpolar one whose ending the learned potential PET-MAD chose. Both its sides were relaxed in r²SCAN+rVV10 before its lowest atoms were held. As it relaxed, the face rebuilt itself, so that its top octahedra share edges in pairs, and none has a terminal F. For this record DFT relaxed all but the 24 held atoms of the slab's 96 (In₂₄F₇₂), in a periodic cell of 11.46 by 11.74 Å at 61° (1.17 nm²) that is 27.5 Å high.", "dft": "Plane-wave PAW DFT, with a cutoff of 570 eV (around which the plane waves fade out), the Γ point alone, Gaussian smearing of 0.02 eV and a dipole correction. Each gas is one molecule in a box, at the same cutoff. Structures were converged on r²SCAN+rVV10's own forces, to 0.03 eV/Å unless a doubt says otherwise, by our optimiser, in which a learned potential only chooses the next point. Each energy is then a single point with a search for lower electronic states, magnetic ones included. The values in HSE06-D3(BJ), rev-vdW-DF2, RPBE and ωB97M-V are such single points on r²SCAN+rVV10's structures, and not those methods' own minima or saddles. RPBE has no dispersion term, so can put a state that dispersion binds, as it does a large adsorbed molecule, far too high.", "search": "Paths were searched with the potential PET-MAD (PET-MAD-S 1.6, learned from r²SCAN without spin), with D3(BJ) added. From 32 choices of reacting atoms it relaxed 311 poses with the bonds half made, tried to climb from 57 of them to saddles, and drove the bonds from 30 other starts, and found 39 paths, repeats included. The choices were of these sorts: Zn goes to a bridging F of the same In atom; Zn goes to a bridging F that isn't bonded to that In atom. 3 of the lowest paths were then tried in the DFT run that was kept. The record gives one that runs downhill from the gas if there is one, and otherwise the lowest, preferring those without side reactions. Each saddle has a negative curvature in DFT, and was followed down on both sides. A lower path, or another reaction altogether, may exist. Any barrier between the gas and the path's start wasn't searched for in DFT. Where a path's products lie above its saddle, it was ranked mostly by their energy in the potential. The potential also searched for deeper bound states, from about 30 starts in which the ligand had already passed. In r²SCAN+rVV10, none had a rise to the products over 0.1 eV above the path's largest.", "zero_point_terms": "They are harmonic, from the vibrations of 19 atoms at and around the reacting bonds, with all the others held. None is given for a value whose free molecule isn't wholly among those atoms.", "warnings": "The optimiser's points go through the program's interface for dynamics, which can warn of a trajectory's energy whenever the search jumps to an unrelated structure. A real change of electronic state at a given structure shows against its single point, and is then listed as a doubt."}, "known_errors": ["This sort missed our check against the temperatures at which chlorosilanes begin to exchange Cl for F on fluoride powders, which tests only an order. Over 14 cases, the path's highest point over the free reagent in r²SCAN+rVV10 put 16 of 22 like pairs (73%) in the measured order, where the mark was 75% and chance gives 50%. No other reagent or sort of surface was tested. Si(CH₃)₄, which doesn't react, lay above SiCl₄ on 5 of the 5 fluorides that have both values, where the mark was 5 of 6. No single step's measured barrier was found.", "A search with twice the effort and another seed led DFT to a highest saddle or a product over 0.1 eV lower in 8 of 28 repeated cases (by up to 1.19 eV), and to another sort of outcome in 3. On bare oxides alone, it found a lower one in 4 of 7. A finer k-mesh changed 14 cases' energies by 0.003 eV on average (0.4% of their mean size), and by at most 0.01.", "Molecules and crystals passed our check of the changes between like cases, against measured or tabulated enthalpies, which include the vibrations that these energies lack. r²SCAN+rVV10's mean errors, with their shares of the enthalpies' mean size, were 0.17 eV (5%) for 19 sublimations of halides, 0.10 eV (9%) for 13 gaseous dimers and adducts, 0.31 eV (33%) for 9 gas reactions that each exchange two to four F for Cl (half of it from InF₃ alone) and 0.33 eV (35%) for 4 reactions that form gaseous acetylacetonates. In the first two groups its values mostly lie above the enthalpies. On r²SCAN+rVV10's structures the four shares were 4, 8, 50 and 52% in HSE06-D3(BJ); 11, 10, 39 and 46% in rev-vdW-DF2; 43, 42, 41 and 53% in RPBE; 4, 5, 35 and 24% in ωB97M-V.", "Energies are electronic ones, extrapolated to no smearing, with no zero-point, thermal or entropy terms and no spin–orbit coupling. They hold for this slab and coverage, and the slab's size wasn't varied for this case."], "doubts": ["Some of these results are doubtful; see the notes after them."], "reacting_bonds": {"site_and_mechanism": "Zn goes to a bridging F of the same In atom", "bonds_to_form": ["C98–In22", "Zn97–F74"], "bonds_to_break": ["Zn97–C98"], "bonds_free_to_break_or_stay": ["F74–In20", "F74–In22"]}, "outcome": "One saddle was found on the path. The step's largest rise is from the path's end to the products apart.", "values": [{"quantity": "barrier", "definition": "The energy of the saddle less that of the path's start.", "eV": {"r²SCAN+rVV10": 0.01, "HSE06-D3(BJ)": -0.03, "rev-vdW-DF2": -0.02, "RPBE": -0.06, "ωB97M-V": 0.0}, "agreement": "The slab's 4 methods with dispersion lie on both sides of zero, and span 0.04 eV.", "zero_point_term_to_add_eV": {"r²SCAN+rVV10": 0.0}}, {"quantity": "saddle's energy from the gas", "definition": "The energy of the saddle less that of the reactants apart. It's negative where the saddle lies below the gas's level.", "eV": {"r²SCAN+rVV10": -0.46, "HSE06-D3(BJ)": -0.33, "rev-vdW-DF2": -0.23, "RPBE": 0.66, "ωB97M-V": -0.36}, "agreement": "The slab's 4 methods with dispersion agree on the sign, and span 0.23 eV, or 50% of r²SCAN+rVV10's value. RPBE, without dispersion, has the opposite sign to r²SCAN+rVV10."}, {"quantity": "reverse barrier", "definition": "The energy of the saddle less that of the path's end.", "eV": {"r²SCAN+rVV10": 0.93, "HSE06-D3(BJ)": 0.95, "rev-vdW-DF2": 0.98, "RPBE": 0.97, "ωB97M-V": 0.94}, "agreement": "The slab's 4 methods with dispersion span 0.05 eV, or 5% of r²SCAN+rVV10's value.", "zero_point_term_to_add_eV": {"r²SCAN+rVV10": -0.01}}, {"quantity": "largest rise", "definition": "Each method's own largest rise from one state to a later one, between the reactants and the products, among the states that it calculated. In r²SCAN+rVV10 it's from the path's end to the products apart.", "eV": {"r²SCAN+rVV10": 2.35, "HSE06-D3(BJ)": 2.06, "rev-vdW-DF2": 1.79, "RPBE": 0.96, "ωB97M-V": 2.21}, "agreement": "The slab's 4 methods with dispersion span 0.56 eV, or 24% of r²SCAN+rVV10's value."}, {"quantity": "adsorption energy", "definition": "The energy of the path's start less that of the reactants apart. It's negative where the gas binds, before it reacts. Only places near the reacting sites were searched.", "eV": {"r²SCAN+rVV10": -0.48, "HSE06-D3(BJ)": -0.3, "rev-vdW-DF2": -0.21, "RPBE": 0.71, "ωB97M-V": -0.36}, "agreement": "The slab's 4 methods with dispersion agree on the sign, and span 0.27 eV, or 56% of r²SCAN+rVV10's value. RPBE, without dispersion, has the opposite sign to r²SCAN+rVV10."}, {"quantity": "reaction energy", "definition": "The energy of the products apart less that of the reactants apart. It's negative where the step releases energy. The surface after was relaxed from this path's end, and may not be in its lowest form.", "eV": {"r²SCAN+rVV10": 0.96, "HSE06-D3(BJ)": 0.78, "rev-vdW-DF2": 0.59, "RPBE": 0.65, "ωB97M-V": 0.9}, "agreement": "The slab's 4 methods with dispersion agree on the sign, and span 0.37 eV, or 39% of r²SCAN+rVV10's value. RPBE, without dispersion, has the same sign as r²SCAN+rVV10."}, {"quantity": "reaction energy before anything leaves", "definition": "The energy of the path's end less that of the reactants apart.", "eV": {"r²SCAN+rVV10": -1.39, "HSE06-D3(BJ)": -1.29, "rev-vdW-DF2": -1.21, "RPBE": -0.31, "ωB97M-V": -1.31}, "agreement": "The slab's 4 methods with dispersion agree on the sign, and span 0.18 eV, or 13% of r²SCAN+rVV10's value. RPBE, without dispersion, has the same sign as r²SCAN+rVV10."}, {"quantity": "desorption energy of what leaves", "definition": "The energy of the products apart less that of the path's end. It includes the surface's relaxation afterwards, and no barrier to it was searched for.", "eV": {"r²SCAN+rVV10": 2.35, "HSE06-D3(BJ)": 2.06, "rev-vdW-DF2": 1.79, "RPBE": 0.96, "ωB97M-V": 2.21}, "agreement": "The slab's 4 methods with dispersion agree on the sign, and span 0.56 eV, or 24% of r²SCAN+rVV10's value. RPBE, without dispersion, has the same sign as r²SCAN+rVV10."}, {"quantity": "reaction energy once the surface has settled", "definition": "The same equation's energy, with the surface after in the lowest form that a separate search found for the ligand on that atom. It was relaxed by DFT, at a cutoff of 570 eV throughout, and no path to it was calculated. This record's doubts don't cover that form.", "eV": {"r²SCAN+rVV10": 0.51, "rev-vdW-DF2": 0.22, "RPBE": 0.29, "HSE06-D3(BJ)": 0.39, "ωB97M-V": 0.49}, "agreement": "The slab's 4 methods with dispersion agree on the sign, and span 0.29 eV, or 57% of r²SCAN+rVV10's value. RPBE, without dispersion, has the same sign as r²SCAN+rVV10."}], "notes": ["No rate is given, since the barrier or the vibrations that were calculated don't support one."], "states": {"about": "All of these are r²SCAN+rVV10's, unless a key names another method. An atom's number is its place in the cell, and a bonded neighbour is any atom within about 1.3 times the sum of the covalent radii, which at a saddle can be a mere contact. Energies count from the surface before the step, with any arriving gas far away. An imaginary wavenumber is from DFT's curvature along a direction that the optimiser's model gave, so its size is a lower limit. Stiff vibrations are the harmonic ones above 1300 cm⁻¹, of the atoms around the reacting bonds alone. A slab's gap and edges are those of the whole thin slab at its k-points, surface states and underside included, so they aren't the material's own. Where a molecule has no bound empty level, its LUMO is a state of its box. The dipole is the whole cell's, and is positive where its positive end is on top.", "in_order": [{"state": "the surface before the step", "is": "a minimum", "lengths_Å": {"F74–In20": 2.08, "F74–In22": 2.09}, "bonded_neighbours_Å": {"In20": "F74 2.08, F80 2.08, F72 2.08, F79 2.09, F73 2.10, F90 2.13", "In22": "F41 2.08, F42 2.08, F74 2.09, F86 2.09, F88 2.10, F91 2.13", "F74": "In20 2.08, In22 2.09"}, "bader_charges_e": {"In20": 2.23, "In22": 2.23, "F74": -0.74}, "gap_eV": {"r²SCAN+rVV10": 4.74, "HSE06-D3(BJ)": 6.19}, "band_edges_from_the_vacuum_eV": {"r²SCAN+rVV10": {"highest_filled": -9.61, "lowest_empty": -4.86}, "HSE06-D3(BJ)": {"highest_filled": -10.72, "lowest_empty": -4.54}}, "dipole_e_Å": -0.01}, {"state": "the arriving gas", "is": "a molecule of ZnC₂H₆", "lengths_Å": {"Zn97–C98": 1.91}, "stiff_vibrations_per_cm": [1449, 1450, 3021, 3096, 3096], "bonded_neighbours_Å": {"Zn97": "C102 1.91, C98 1.91", "C98": "H101 1.09, H99 1.09, H100 1.09, Zn97 1.91"}, "bader_charges_e": {"Zn97": 0.8, "C98": -0.37}, "homo_lumo_gap_eV": {"r²SCAN+rVV10": 5.91, "HSE06-D3(BJ)": 6.18}}, {"state": "the path's start", "is": "a minimum", "energy_eV": -0.48, "lengths_Å": {"C98–In22": 2.4, "Zn97–F74": 2.3, "Zn97–C98": 2.05, "F74–In20": 2.11, "F74–In22": 2.18}, "stiff_vibrations_per_cm": [1431, 1443, 3001, 3051, 3097], "bonded_neighbours_Å": {"In20": "F72 2.07, F80 2.08, F79 2.08, F73 2.10, F74 2.11, F90 2.13", "In22": "F86 2.08, F88 2.11, F42 2.14, F74 2.18, F41 2.21, F91 2.36, C98 2.40", "F74": "In20 2.11, In22 2.18, Zn97 2.30", "Zn97": "C102 1.92, C98 2.05, F74 2.30", "C98": "H99 1.09, H101 1.09, H100 1.10, Zn97 2.05, In22 2.40"}, "bader_charges_e": {"In20": 2.23, "In22": 2.1, "F74": -0.77, "Zn97": 0.98, "C98": -0.49, "sum over the atoms from the gas": 0.27}, "gap_eV": {"r²SCAN+rVV10": 2.66, "HSE06-D3(BJ)": 3.5}, "dipole_e_Å": 0.32}, {"state": "the saddle", "is": "a saddle", "energy_eV": -0.46, "lengths_Å": {"C98–In22": 2.35, "Zn97–F74": 2.25, "Zn97–C98": 2.05, "F74–In20": 2.12, "F74–In22": 2.19}, "angles_deg": {"Zn97–C98–In22": 79, "F74–In22–C98": 92, "C98–Zn97–F74": 99, "In20–F74–Zn97": 139, "In22–F74–Zn97": 79}, "imaginary_wavenumber_per_cm": 43, "stiff_vibrations_per_cm": [1423, 1439, 2996, 3041, 3104], "bonded_neighbours_Å": {"In20": "F72 2.07, F79 2.08, F80 2.08, F73 2.09, F74 2.12, F90 2.14", "In22": "F86 2.05, F88 2.10, F42 2.11, F41 2.17, F74 2.19, C98 2.35", "F74": "In20 2.12, In22 2.19, Zn97 2.25", "Zn97": "C102 1.91, C98 2.05, F74 2.25", "C98": "H99 1.09, H101 1.10, H100 1.10, Zn97 2.05, In22 2.35"}, "bader_charges_e": {"In20": 2.23, "In22": 2.08, "F74": -0.77, "Zn97": 0.98, "C98": -0.51}, "gap_eV": {"r²SCAN+rVV10": 2.82, "HSE06-D3(BJ)": 3.66}, "dipole_e_Å": 0.32, "other_bonds_since_the_reactants": "In22–F91 parted"}, {"state": "the path's end", "is": "a minimum", "energy_eV": -1.39, "lengths_Å": {"C98–In22": 2.15, "Zn97–F74": 2.13, "Zn97–C98": 3.14, "F74–In20": 2.09, "F74–In22": 2.46}, "stiff_vibrations_per_cm": [1444, 1459, 3040, 3124, 3170], "bonded_neighbours_Å": {"In20": "F72 2.06, F80 2.07, F73 2.09, F74 2.09, F90 2.13, F79 2.15", "In22": "F42 2.10, F86 2.13, F88 2.14, F41 2.15, F74 2.46, C98 2.15", "F74": "In20 2.09, In22 2.46, Zn97 2.13", "Zn97": "F91 1.89, F74 2.13, F79 2.29, C102 1.92", "C98": "H101 1.09, H100 1.09, H99 1.09, In22 2.15"}, "bader_charges_e": {"In20": 2.21, "In22": 1.89, "F74": -0.77, "Zn97": 1.12, "C98": -0.35}, "gap_eV": {"r²SCAN+rVV10": 2.6, "HSE06-D3(BJ)": 3.47}, "dipole_e_Å": 0.16, "other_bonds_since_the_reactants": "F79–Zn97 and F91–Zn97 formed, and In22–F91 parted"}, {"state": "the surface after the step", "is": "a minimum", "lengths_Å": {"C98–In22": 2.13}, "stiff_vibrations_per_cm": [1442, 1457, 3052, 3141, 3165], "bonded_neighbours_Å": {"In20": "F79 2.03, F80 2.04, F72 2.05, F73 2.07, F90 2.09", "In22": "F42 2.08, F88 2.10, F86 2.12, F41 2.17, C98 2.13", "C98": "H99 1.09, H101 1.09, H100 1.09, In22 2.13"}, "bader_charges_e": {"In20": 2.2, "In22": 1.82, "C98": -0.39}, "gap_eV": {"r²SCAN+rVV10": 2.96, "HSE06-D3(BJ)": 3.87}, "band_edges_from_the_vacuum_eV": {"r²SCAN+rVV10": {"highest_filled": -7.99, "lowest_empty": -5.03}, "HSE06-D3(BJ)": {"highest_filled": -8.58, "lowest_empty": -4.71}}, "dipole_e_Å": -0.12, "other_bonds_since_the_reactants": "In22–F91 parted"}, {"state": "the leaving gas", "is": "a molecule of ZnCH₃F", "lengths_Å": {"Zn97–F74": 1.73}, "bonded_neighbours_Å": {"F74": "Zn97 1.73", "Zn97": "F74 1.73, C102 1.89"}, "bader_charges_e": {"F74": -0.72, "Zn97": 1.01}, "homo_lumo_gap_eV": {"r²SCAN+rVV10": 6.9, "HSE06-D3(BJ)": 7.4}}]}, "structures": {"about": "Positions in Å of the reacting groups and the atoms that hold them, with the vacuum along +z. The minima and saddles are r²SCAN+rVV10's. The slab is periodic in its plane, so two bonded atoms may be printed a cell apart.", "the path's start": "In20 4.91 2.54 14.91; In22 2.00 -0.27 15.09; F41 0.41 1.19 15.58; F42 1.46 0.54 13.19; F72 4.30 1.81 13.07; F73 3.36 3.95 14.88; F74 3.30 1.38 15.63; F79 6.16 1.03 15.62; F80 6.35 3.51 13.75; F86 3.23 -1.26 13.75; F88 0.34 -1.52 14.69; F90 6.09 3.76 16.20; F91 3.85 -1.24 16.19; Zn97 1.90 1.27 17.45; C98 1.45 -0.72 17.39; H99 0.42 -0.59 17.73; H100 1.46 -1.70 16.89; H101 2.13 -0.89 18.23; C102 2.27 2.87 18.44; H103 2.85 3.55 17.81; H104 1.34 3.38 18.71; H105 2.84 2.67 19.34", "the saddle": "In20 4.93 2.53 14.90; In22 1.94 -0.25 15.05; F41 0.37 1.16 15.58; F42 1.45 0.56 13.16; F72 4.31 1.81 13.07; F73 3.37 3.93 14.89; F74 3.32 1.36 15.62; F79 6.16 1.01 15.62; F80 6.36 3.52 13.75; F86 3.29 -1.20 13.83; F88 0.33 -1.53 14.62; F90 6.10 3.76 16.20; F91 4.03 -1.31 16.33; Zn97 2.06 1.17 17.47; C98 1.53 -0.80 17.29; H99 0.49 -0.70 17.63; H100 1.60 -1.78 16.80; H101 2.21 -0.96 18.13; C102 2.38 2.76 18.48; H103 2.96 3.46 17.87; H104 1.44 3.25 18.75; H105 2.95 2.56 19.39", "the path's end": "In20 5.00 2.52 14.88; In22 1.76 -0.26 15.10; F41 0.01 0.93 15.45; F42 1.52 0.55 13.19; F72 4.35 1.81 13.05; F73 3.38 3.84 14.86; F74 3.59 1.24 15.77; F79 6.16 0.88 15.66; F80 6.41 3.53 13.75; F86 3.48 -1.07 14.12; F88 0.36 -1.70 14.36; F90 6.18 3.71 16.19; F91 4.69 -1.53 16.65; Zn97 4.68 0.25 17.30; C98 1.73 -0.82 17.17; H99 2.05 0.02 17.79; H100 0.69 -1.03 17.40; H101 2.33 -1.71 17.37; C102 4.94 1.38 18.82; H103 5.54 2.25 18.53; H104 3.98 1.73 19.20; H105 5.46 0.85 19.63"}, "notes_on_the_results": {"doubts": ["Another proposed path, which might be lower, came to nothing in DFT. It reacted in another way first.", "One of the potential's lowest adsorbed complexes reacted as DFT relaxed it, by this step or another, so there may be a way with no barrier.", "At the saddle none of the step's own bonds is clearly forming or breaking: each is either well beyond a bond's length or little changed by the unstable mode, in which F91 moves most. So it's either a very loose saddle or that of another motion on the way, such as a group's turning. Values that rest on it are this path's, and a better path may lie lower.", "This path leaves the surface 0.45 eV above its lowest form, so its reaction energy, and any rise to its products, overstate what the exchange has to cost."]}, "run_times": ["search for a molecule's low forms with the learned potential OrbMol-v2, 2 runs (6 to 9 atoms): 13 to 14 s each on 8 vCPUs (AMD EPYC, Intel Xeon).", "search for the step's paths with the learned potential PET-MAD and D3(BJ), 2 runs (105 atoms): 3,858 to 6,088 s each on 16 vCPUs (AMD EPYC).", "r²SCAN+rVV10 relaxation, with the learned potential PET-MAD choosing the steps, 15 runs (96 to 105 atoms): 27 to 494 s each on 16 vCPUs (AMD EPYC, Intel Xeon).", "r²SCAN+rVV10 single point, with a search for lower electronic states, 18 runs (96 to 105 atoms): 42 to 197 s each on 16 vCPUs (AMD EPYC, Intel Xeon).", "r²SCAN+rVV10 relaxation of a molecule in the DFT code, with the learned potential PET-MAD choosing the steps, 4 runs (6 to 9 atoms): 24 to 67 s each on 8 vCPUs (AMD EPYC, Intel Xeon).", "r²SCAN+rVV10 single point of a molecule in the DFT code, with a search for lower electronic states, 6 runs (6 to 9 atoms): 26 to 54 s each on 8 vCPUs (AMD EPYC, AMD EPYC 9755, Intel Xeon).", "r²SCAN+rVV10 search for saddles and their ends in the DFT code, with the learned potential PET-MAD choosing the steps, 2 runs (105 atoms): 2,657 to 3,997 s each on 16 vCPUs (Intel Xeon).", "search for the lowest product with the learned potential PET-MAD and D3(BJ) (105 atoms): 247 s on 16 vCPUs (AMD EPYC).", "rev-vdW-DF2 single point of a molecule in the DFT code, with a search for lower electronic states, 4 runs (6 to 9 atoms): 17 to 29 s each on 8 vCPUs (AMD EPYC, Intel Xeon).", "RPBE single point of a molecule in the DFT code, with a search for lower electronic states, 4 runs (6 to 9 atoms): 10 to 16 s each on 8 vCPUs (AMD EPYC, Intel Xeon).", "HSE06-D3(BJ) single point of a molecule in the DFT code, with a search for lower electronic states, 4 runs (6 to 9 atoms): 28 to 40 s each on 8 vCPUs (AMD EPYC, Intel Xeon).", "ωB97M-V single point of a molecule in the DFT code, with a search for lower electronic states, 2 runs (6 to 9 atoms): 78 to 161 s each on 8 vCPUs (Intel Xeon).", "rev-vdW-DF2 single point, with a search for lower electronic states, 5 runs (96 to 105 atoms): 25 to 50 s each on 16 vCPUs (AMD EPYC).", "RPBE single point, with a search for lower electronic states, 5 runs (96 to 105 atoms): 19 to 83 s each on 16 vCPUs (AMD EPYC, Intel Xeon, Intel Xeon 6975P-C).", "HSE06-D3(BJ) single point, with a search for lower electronic states, 3 runs (96 to 99 atoms): 14 to 16 s each on one H200.", "ωB97M-V single point, with a search for lower electronic states, 3 runs (96 to 99 atoms): 20 to 29 s each on one H200.", "HSE06-D3(BJ) single point, with a search for lower electronic states, 2 runs (99 to 105 atoms): 15 to 19 s each on one H100.", "ωB97M-V single point, with a search for lower electronic states, 2 runs (99 to 105 atoms): 25 to 34 s each on one H100.", "r²SCAN+rVV10 force constants by finite differences in the DFT code, 8 runs (96 to 105 atoms): 266 to 2,040 s each on 16 vCPUs (AMD EPYC, Intel Xeon, Intel Xeon 6975P-C).", "r²SCAN+rVV10 force constants by finite differences in the DFT code, 4 runs (6 to 9 atoms): 73 to 254 s each on 8 vCPUs (AMD EPYC, AMD EPYC 9755, Intel Xeon).", "rev-vdW-DF2 single points on 4 structures in the DFT code, with a search for lower electronic states (105 atoms): 142 s on 16 vCPUs (AMD EPYC).", "RPBE single points on 4 structures in the DFT code, with a search for lower electronic states (105 atoms): 234 s on 16 vCPUs (Intel Xeon).", "HSE06-D3(BJ) single points on 4 structures in the DFT code, with a search for lower electronic states (105 atoms): 56 s on one H100.", "ωB97M-V single points on 4 structures in the DFT code, with a search for lower electronic states (105 atoms): 155 s on one H100.", "search for bound states with the learned potential PET-MAD and D3(BJ) (105 atoms): 362 s on 16 vCPUs (AMD EPYC).", "search for low forms with the learned potential PET-MAD and D3(BJ) (99 atoms): 863 s on 16 vCPUs (AMD EPYC).", "r²SCAN+rVV10 relaxation of a molecule in the DFT code, with the learned potential OrbMol-v2 choosing the steps, 2 runs (6 to 9 atoms): 19 to 20 s each on 16 vCPUs (AMD EPYC).", "a run of the DFT code that needed more memory, 2 runs (6 to 9 atoms): 49 to 50 s each on 8 vCPUs (AMD EPYC).", "ωB97M-V single point of a molecule in the DFT code, with a search for lower electronic states, 2 runs (6 to 9 atoms): 17 to 18 s each on one H200."]}